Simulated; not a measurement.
{"material": "amorphous Ge₂₂As₁₉Se₃₁Te₂₈", "nominal_atomic_percent": {"As": 19.0, "Ge": 22.0, "Se": 31.0, "Te": 28.0}, "how_its_cells_were_made": "A learned potential (a NEP) cooled 6 melts of about 100 atoms (starting temperature 1200 K) at 0.7 K/ps, under 0.3 GPa, and another, PET-MAD, annealed them. VASP, in r²SCAN+rVV10 without spin, then relaxed each glass's atoms and volume at 0 K. The melts were cooled under a load, which was chosen to bring six trial glasses near their measured densities. So fast a quench leaves more disorder than a real glass has, and the composition may really crystallise or unmix.", "cells": 6, "density": {"method": "The volume that VASP's r²SCAN+rVV10 gave after the learned potential's quench.", "known_error": "It was about 4% under the measured density in 32 chalcogenide glasses and films.", "g_per_cm3": 4.82}, "thermal_conductivity": {"method": "Calculated by the harmonic theory of Allen and Feldman, in r²SCAN+rVV10 without spin, by our plane-wave PAW DFT code. That relaxed each cell's atoms again at its volume, to 0.003 eV/Å, and found its force constants by perturbation theory, at 300 eV and Γ. They were interpolated to 4×4×4 wavevectors, with the long-ranged forces of the Born charges. Those forces are left out in cell 5, where the filled and empty levels at that k-point, which may be a defect's, lie within 0.5 eV, and the levels there are smeared by 0.05 eV. A mode's diffusivity sums its couplings to the others by the heat flux, and we gave that sum's delta function a Gaussian's standard deviation of 0.34 to 0.39 meV, which is four spacings of the lower half of the modes. The modes have Bose–Einstein statistics, and the structure is frozen at every temperature. Anharmonicity, the long free paths of sound waves, any electrons' heat and a film's interfaces are left out.", "known_error": "It usually reads low, and it failed its check on changes. For about 35 chalcogenide glasses and films at room temperature, it gave a median of about 0.75 of the measured value, and 0.6 to 1.15 for eight in ten. Most bulk selenides read about 0.7, as did Ge₂Sb₂Te₅, the best-measured film, while one laboratory's films and two Te-rich glasses mostly read high. It followed the changes among bulk Ge–Ga–Se glasses, but among like tellurides it did worse than assuming none. Other temperatures are unchecked, and many such glasses soften or crystallise below 600 K.", "numerical_tests": "In tests on about ten chalcogenide cells, another k-point moved the value at 300 K by up to 4%, and the recommended 500 eV by about 1% at most. Leaving out the Born charges' forces lowered it by 2 to 6%. VASP's force constants, with our own sum, gave 7% more in one cell. Twice the atoms moved GeSe₂'s by −1 ± 3%.", "at_300_k_w_per_m_k": 0.134, "its_standard_error_over_the_cells": 0.004, "by_cell_at_300_k_w_per_m_k": {"1": 0.129, "2": 0.124, "3": 0.14, "4": 0.125, "5": 0.144, "6": 0.141}, "thermal_diffusivity_at_300_k_mm2_per_s": 0.105, "by_temperature_w_per_m_k": {"100 K": 0.124, "150 K": 0.13, "200 K": 0.132, "250 K": 0.133, "300 K": 0.134, "400 K": 0.135, "500 K": 0.135, "600 K": 0.135}}, "minimum_thermal_conductivity": {"method": "Cahill and Pohl's formula, for comparison, with the speeds of sound from Voigt's averages of VASP's r²SCAN+rVV10 elastic constants. For those a learned potential proposed how the ions follow a strain.", "known_error": "It reads high. For about 35 chalcogenides, the value at 300 K was a median 1.3 times the measured one, and 1.1 to 2.1 for eight in ten. Such cells' Young's moduli average about 14% under the measured ones, so the speeds are probably a little low.", "longitudinal_and_transverse_speeds_km_per_s": [2.33, 1.3], "at_300_k_w_per_m_k": 0.27, "at_high_temperature_w_per_m_k": 0.28}, "thermodynamics": {"method": "Our harmonic sums over the same r²SCAN+rVV10 modes of our DFT code, at constant volume.", "known_error": "They weren't checked against measurements. They leave out anharmonicity, expansion, the glass transition and the configurational entropy.", "heat_capacity_j_per_g_k": {"100 K": 0.199, "150 K": 0.233, "200 K": 0.25, "250 K": 0.258, "300 K": 0.263, "400 K": 0.269, "500 K": 0.271, "600 K": 0.273}, "vibrational_entropy_at_300_k_j_per_k_and_mole_of_atoms": 42.8, "zero_point_energy_mev_per_atom": 24.9}, "vibrations": {"method": "Our sums over the same harmonic r²SCAN+rVV10 modes and Allen–Feldman diffusivities of our DFT code, with the cells pooled. A participation ratio is 1 where all atoms share a mode's energy equally.", "known_error": "They weren't checked against measurements. In four cells of various glasses, VASP's wavenumbers agreed within about 5 cm⁻¹ (root mean square). So small a cell describes the lowest band poorly, and overstates a localised mode's participation ratio.", "columns": ["per cent of the modes", "their mean diffusivity in mm²/s", "per cent of the conductivity at 300 K", "their mean participation ratio at Γ", "per cent of the infrared intensity at Γ, by the Born charges of cells 1, 2, 3, 4 and 6"], "by_wavenumber_per_cm": {"0 to 20": [2.6, 0.466, 12.2, 0.35, 0.2], "20 to 40": [9.4, 0.281, 26.2, 0.41, 1.2], "40 to 60": [11.9, 0.195, 23.1, 0.43, 2.4], "60 to 80": [12.2, 0.14, 16.8, 0.44, 3.9], "80 to 100": [10.6, 0.098, 10.2, 0.41, 4.6], "100 to 120": [6.9, 0.061, 4.1, 0.3, 2.9], "120 to 140": [3.9, 0.031, 1.1, 0.19, 3.9], "140 to 160": [4.1, 0.014, 0.6, 0.11, 5.5], "160 to 180": [4.9, 0.018, 0.8, 0.12, 6.7], "180 to 200": [5.5, 0.013, 0.7, 0.1, 7.4], "200 to 220": [5.7, 0.015, 0.8, 0.1, 10.7], "220 to 240": [6.7, 0.019, 1.1, 0.12, 16.3], "240 to 260": [6.9, 0.023, 1.4, 0.12, 16.4], "260 to 280": [4.9, 0.016, 0.7, 0.1, 10.3], "280 to 300": [3.1, 0.011, 0.3, 0.07, 5.6], "300 to 320": [0.7, 0.004, 0.0, 0.04, 1.8]}}, "dielectric_response": {"method": "Perturbation theory in r²SCAN+rVV10 by our DFT code, on one shifted k-point, with the ions' part from the harmonic modes at Γ. One soft mode can dominate that part in a cell, so these are medians over cells 1, 2, 3, 4 and 6.", "known_error": "These weren't checked against measurements, and defect levels in a quenched cell's gap can inflate them. In 99 chalcogenide cells the electronic constant was a median 6% above that of a method in VASP, and the static one 9%. In cells 2, 3 and 6, the program warned that the k-points may be too few for this response.", "electronic_dielectric_constant": 10.5, "static_dielectric_constant": 15.1, "mean_born_charges_e": {"As": 0.8, "Ge": 2.25, "Se": -1.55, "Te": -0.63}}, "run_times": ["r²SCAN+rVV10 relaxation, perturbation theory with a field and Allen–Feldman sums in our DFT code, 5 runs (96 to 104 atoms): 953 to 3,354 s each on 16 vCPUs (AMD EPYC).", "r²SCAN+rVV10 relaxation, perturbation theory and Allen–Feldman sums in our DFT code (96 atoms): 990 s on 16 vCPUs (AMD EPYC)."]}